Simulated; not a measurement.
{"formula": "Ba2Nb2O7", "space_group": "Cmc2_1", "property": "electronic permittivity and Born charges", "method": {"name": "HSE06 perturbation theory, with the ions held, on the structure from r²SCAN", "program": "dft", "known_error": "In our tests of HSE06 on 19 crystals without moments, the electronic permittivity was typically 2% from the measured one, and at worst 35% too low."}, "notes": ["The indices and the reflectance, at normal incidence, hold well below the gap and above the vibrations, and the polarisability is by Clausius and Mossotti's relation. A single permittivity is a mean over directions, and the single index and the reflectance follow from the mean electronic permittivity. The principal indices are listed lowest first, and the birefringence is their spread.", "Tensors have x along a and y in the plane of a and b, and a Born tensor is that of the atom at its site's listed position, with a row for each direction of the field. An element's sites are numbered in the structure's order.", "The structure's stability wasn't tested in HSE06.", "The remaining notes are on the crystal's structure and ground state.", "In a wide-gap oxide of Ti, V, Nb, Ta, Mo or W, the gap in r²SCAN is typically 0 to 15% below the measured edge of absorption, by our tests."], "structure": {"cell": {"a": 4.018, "b": 27.274, "c": 6.018}, "sites": [["Ba", "4a", 0, 0.0514, 0], ["Ba", "4a", 0, 0.2008, 0.4281], ["Nb", "4a", 0, 0.3364, 0.4514], ["Nb", "4a", 0, 0.4389, 0.9934], ["O", "4a", 0, 0.0531, 0.5241], ["O", "4a", 0, 0.1528, 0.9835], ["O", "4a", 0, 0.2873, 0.6638], ["O", "4a", 0, 0.2968, 0.2121], ["O", "4a", 0, 0.3906, 0.7827], ["O", "4a", 0, 0.403, 0.2787], ["O", "4a", 0, 0.4942, 0.7898]], "relaxed_in": "r²SCAN", "starting_structure": "a guess, made by putting other elements into another crystal's structure, and relaxing or resizing it with learned potentials"}, "values": {"electronic_permittivity": 4.15, "refractive_index": 2.04, "principal_refractive_indices": [1.971, 2.057, 2.084], "birefringence": 0.113, "reflectance_below_the_gap": 0.117, "electronic_polarisability_Å3_per_formula_unit": 20.2, "electronic_permittivity_tensor": [[4.34, 0, 0], [0, 3.88, 0], [0, 0, 4.23]], "born_charges_e": [{"site": "Ba1", "mean": 2.65, "tensor": [[2.71, 0, 0], [0, 2.45, 0], [0, -0.33, 2.81]]}, {"site": "Ba2", "mean": 2.97, "tensor": [[2.84, 0, 0], [0, 2.88, 0.26], [0, -0.01, 3.17]]}, {"site": "Nb1", "mean": 6.34, "tensor": [[7.12, 0, 0], [0, 5.85, -0.42], [0, -0.77, 6.04]]}, {"site": "Nb2", "mean": 6.42, "tensor": [[7.47, 0, 0], [0, 5.23, -0.76], [0, -0.4, 6.57]]}, {"site": "O1", "mean": -2.93, "tensor": [[-5.75, 0, 0], [0, -1.33, -0.04], [0, 0.01, -1.7]]}, {"site": "O2", "mean": -2.86, "tensor": [[-5.52, 0, 0], [0, -1.65, -0.02], [0, -0.04, -1.4]]}, {"site": "O3", "mean": -2.54, "tensor": [[-1.91, 0, 0], [0, -2.74, 0.95], [0, 1.1, -2.98]]}, {"site": "O4", "mean": -2.24, "tensor": [[-1.55, 0, 0], [0, -2.12, -0.98], [0, -1.08, -3.06]]}, {"site": "O5", "mean": -2.28, "tensor": [[-1.42, 0, 0], [0, -2.48, -1.33], [0, -1.57, -2.94]]}, {"site": "O6", "mean": -2.94, "tensor": [[-1.93, 0, 0], [0, -3.16, 1.71], [0, 1.64, -3.74]]}, {"site": "O7", "mean": -2.58, "tensor": [[-2.06, 0, 0], [0, -2.91, 1.16], [0, 1.26, -2.78]]}]}, "ground_state": {"method": "r²SCAN", "program": "dft", "energy_above_hull_meV_per_atom": 10, "magnetic_order": "none"}, "run_times": {"this_property": ["HSE06 single point (22 atoms, 15 k-points): 64 s on 16 vCPUs (AMD EPYC).", "HSE06 DFPT permittivity and Born charges with their ground state (22 atoms, 15 k-points): 6.8 min on 16 vCPUs (AMD EPYC).", "Together these used 2.1 vCPU-hours."]}}